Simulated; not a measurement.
{"formula": "Pb2B5O9Br", "space_group": "Pnn2", "property": "elastic stiffness", "method": {"name": "r²SCAN, from the stresses under strains of about 1% with the atoms relaxed, at 0 K", "program": "dft", "known_error": "In our tests of r²SCAN on semiconductors and insulators without moments, the bulk modulus was typically 6% from the measured one (167 crystals), and the shear modulus 4%, mostly too high (57)."}, "notes": ["The constants are the independent ones, in Voigt's notation, with x along a and y in the plane of a and b.", "The first three moduli are a polycrystal's, as Hill's means of Reuss's and Voigt's bounds, and they give the sound speeds and the Debye temperature. The hydrostatic bulk modulus is a single crystal's, in the limit of zero pressure. The minimum conductivity is Cahill's estimate of what vibrations alone would carry in the same solid fully disordered, at high temperature, and isn't the crystal's.", "An elastically stable crystal can still have unstable vibrations.", "The values leave out spin–orbit coupling.", "The remaining notes are on the crystal's structure and ground state.", "The gap in r²SCAN is typically 20 to 30% too narrow, by our tests.", "With spin–orbit coupling a gap in r²SCAN is usually too narrow, so it needn't be nearer the real one than the gap without."], "caution": "The crystal's structure or ground state is in some doubt; see the notes after the results.", "structure": {"cell": {"a": 11.478, "b": 11.56, "c": 6.543}, "sites": [["Pb", "4c", 0.0438, 0.2432, 0], ["Pb", "4c", 0.2363, 0.4719, 0.3361], ["B", "4c", 0.0052, 0.7502, 0.479], ["B", "4c", 0.1787, 0.7296, 0.7035], ["B", "4c", 0.2014, 0.819, 0.3519], ["B", "4c", 0.217, 0.2121, 0.5366], ["B", "4c", 0.2329, 0.0421, 0.3141], ["O", "4c", 0.0519, 0.7176, 0.6623], ["O", "4c", 0.0751, 0.7917, 0.3265], ["O", "4c", 0.1107, 0.2642, 0.4394], ["O", "4c", 0.186, 0.7617, 0.919], ["O", "4c", 0.2123, 0.0833, 0.5067], ["O", "4c", 0.2254, 0.9302, 0.2553], ["O", "4c", 0.226, 0.2307, 0.7537], ["O", "4c", 0.2287, 0.8205, 0.5728], ["O", "4c", 0.2375, 0.6192, 0.6613], ["Br", "2a", 0, 0, 0.8452], ["Br", "2b", 0, 0.5, 0.0955]], "relaxed_in": "r²SCAN", "starting_structure": "a measured one from the Crystallography Open Database"}, "values": {"bulk_modulus_GPa": 73.6, "shear_modulus_GPa": 43.6, "young_modulus_GPa": 109, "poisson_ratio": 0.25, "elastically_stable": true, "elastic_constants_GPa": {"C11": 136, "C12": 24.9, "C13": 41.2, "C22": 119, "C23": 54.2, "C33": 188, "C44": 60.2, "C55": 51.8, "C66": 19.2}, "density_g_per_cm3": 5.3, "hydrostatic_bulk_modulus_GPa": 71.3, "bulk_modulus_bounds_GPa": [71.3, 76.0], "shear_modulus_bounds_GPa": [39.3, 47.8], "universal_anisotropy_index": 1.1, "bulk_over_shear_modulus": 1.69, "young_moduli_along_x_y_z_GPa": [125, 102, 156], "linear_compressibilities_along_x_y_z_per_TPa": [5.52, 6.16, 2.33], "longitudinal_sound_speed_km_per_s": 4.99, "transverse_sound_speed_km_per_s": 2.87, "mean_sound_speed_km_per_s": 3.18, "debye_temperature_K": 406, "minimum_lattice_thermal_conductivity_W_per_m_K": 1.1}, "ground_state": {"method": "r²SCAN", "program": "dft", "energy_above_hull_meV_per_atom": 0, "magnetic_order": "none"}, "notes_on_the_results": {"notes": ["The remaining notes are on the crystal's structure and ground state.", "The ground state's band edges weren't searched for again with spin–orbit coupling, so its gap with that may be too wide."]}, "run_times": {"this_property": ["r²SCAN relaxation in a fixed cell for the elastic constants, 7 runs (68 atoms, 24 k-points): from 51 s (4 steps) to 3.0 min (8 steps) on 16 vCPUs (Intel Xeon), summing to 16 min."]}}